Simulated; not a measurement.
{"material": "Zr₅Si₃ on CdZnTe₂(001)", "family": "semiconductors under one contact", "design": {"semiconductor": "CdZnTe2", "face": "(001)", "contact": "Zr5Si3"}, "name": "Zr₅Si₃ on CdZnTe₂(001)", "semiconductor": "CdZnTe2", "semiconductor_face": "(001)", "contact": "Zr5Si3", "contact_structure": "Mn₅Si₃ type", "contact_space_group": "P6_3/mcm", "spin": "none, so any magnetic order is left out", "terminating_element": null, "segregated_element": null, "method": "Periodic cells of alternating semiconductor and contact, each with two interfaces and its own orientation of the contact, which takes the strain. The learned potential PET-MAD chose each cell's endings and arrangement. Our DFT code then relaxed all but the semiconductor's middle in r²SCAN (PAW, 480 eV). A barrier joins r²SCAN's Fermi level to the bulk's HSE06 band edges through the electrostatic potential in that middle, with spin–orbit coupling in the valence edge. It and the interface energy are means of the cell's two interfaces. The interface energy is against the bulk semiconductor and the strained contact, whose strain energy is the learned potential's, at the chemical potentials given, which are in the middle of any range that is left free, and against the pure element for any added atoms. That with no reservoir has each cell at the potentials that favour it least, of those that the two crystals allow with the difference between the two mixed elements held as given. A relaxation has settled once its forces are under 0.12 eV/Å and the next step promises under 0.03 eV, or once they are under 0.35 eV/Å and two steps have gained under 0.03 eV.", "check_against_measurements": {"summary": "The calculated electron barriers were compared with 84 published values, for cleanly laid metals and a few silicides on 16 semiconductors, and their difference between two semiconductors under one contact was 0.42 eV off (root mean square), or 0.38 eV without two partly finished cases. Diamond, SiC, GaN and ZnO were then set aside, as their barriers had been 0.6 to 1.2 eV off in separate checks of changing the contact, and on the other eleven it was 0.30 eV off, against 0.58 eV for predicting none, with barriers that were 0.16 eV too low on average, and nearly 0.4 eV on ZnS, ZnTe and CdTe. The difference between two contacts on one III–V crystal was worse than predicting none, and so was that between two nitrides or other such compounds on Si or Ge. On Ge, counting a later comparison, six of the seven contacts that were calculated under 0.35 eV measure 0.49 to 0.60. The ordered alloys, InAs, GaSb, AlSb, AlP, BP, BAs, BeTe, CdSe, the polar faces of CdS, compound contacts on any of these but Si and Ge, hole barriers, interface energies and the effect of changing the face are unchecked.", "properties": {"electron barrier": {"bar": "missed, with an error in a change of 0.42 eV, against a bar of 0.40 and 1.50 for predicting no change, once two partly finished cases are counted", "least_change_taken_as_resolved": "0.45 eV"}}, "failed": {"a barrier's change between two contacts on one III–V crystal": "an error in a change of 0.22 eV, against a bar of 0.40 and 0.17 for predicting no change", "a barrier's change between two nitrides or other such compounds on Si or Ge": "an error in a change of 0.36 eV, against a bar of 0.40 and 0.26 for predicting no change"}}, "notes": ["with one cell, the barrier is that of the arrangement found, and another search could give a different one", "every interface is clean and at 0 K; the search lets the outer 3 to 4 Å of each crystal mix, which for a reactive metal can take up most or all of the contact, as that may be only 11 Å thick", "the search is short and can miss the lowest arrangement, and the barriers have no image lowering or band bending", "the k-mesh is shifted to leave out the zone's centre, so states at a band's very edge aren't sampled; a negative barrier means that the Fermi level lies in the band, and its size is rough", "VASP supplied the band edges' small steps from the k-mesh to the true extrema, and the spin–orbit shift", "the two mixed elements' chemical potentials differ as the energies of formation of CdTe and ZnTe do, or as nearly as the contact allows", "CdZnTe₂ is an ordered crystal, which stands for the alloy with equal parts", "a parent compound's calculated gap is 0.2 to 0.4 eV too narrow, so this crystal's is probably narrower than the real alloy's"], "caution": "Some of these results are doubtful; see the notes after them.", "electron_barrier_eV": 0.74, "hole_barrier_eV": 0.74, "hse06_band_gap_eV": 1.48, "interface_energy_J_per_m2": 0.35, "interface_energy_with_no_reservoir_J_per_m2": 1.02, "values_are": "means over the cells", "cells_without_a_result": 0, "barrier_standard_error_eV": 0.14, "barrier_standard_error_is": "from the 0.14 eV by which such a contact's cells usually scatter", "chemical_potentials_against_the_elements_eV": {"Cd": -0.56, "Zn": -0.56, "Te": -0.56, "Zr": -0.7, "Si": -1.17}, "cells": [{"contact_face": "(11-21)", "contact_strains_percent": [3.0, 2.0], "area_angstrom2": 99.8, "formula": "Cd20Si24Te45Zn20Zr48", "electron_barrier_eV": 0.74, "hole_barrier_eV": 0.74, "interface_energy_J_per_m2": 0.35, "k_mesh": [4, 4, 1], "largest_force_eV_per_angstrom": 0.115, "relaxation_settled": true, "thickest_mixed_layer_angstrom": 0.0, "contact_atoms": 72, "contact_atoms_over_3.6_angstrom_from_the_semiconductors": 49, "structure_from_the_learned_potential": {"lattice_angstrom": [[4.468, 8.936, 0.0], [-8.936, 4.468, 0.0], [-1.68, -0.754, 41.516]], "species": ["Zr", "Zr", "Zr", "Zr", "Zr", "Zr", "Zr", "Si", "Si", "Si", "Zr", "Zr", "Zr", "Si", "Si", "Si", "Zr", "Zr", "Zr", "Zr", "Zr", "Zr", "Zr", "Te", "Te", "Te", "Te", "Te", "Cd", "Cd", "Cd", "Cd", "Cd", "Te", "Te", "Te", "Te", "Te", "Zn", "Zn", "Zn", "Zn", "Zn", "Te", "Te", "Te", "Te", "Te", "Cd", "Cd", "Cd", "Cd", "Cd", "Te", "Te", "Te", "Te", "Te", "Zn", "Zn", "Zn", "Zn", "Zn", "Te", "Te", "Te", "Te", "Te", "Cd", "Cd", "Cd", "Cd", "Cd", "Te", "Te", "Te", "Te", "Te", "Zn", "Zn", "Zn", "Zn", "Zn", "Te", "Te", "Te", "Te", "Te", "Cd", "Cd", "Cd", "Cd", "Cd", "Te", "Te", "Te", "Te", "Te", "Zn", "Zn", "Zn", "Zn", "Te", "Zn", "Te", "Te", "Te", "Te", "Zr", "Zr", "Zr", "Zr", "Zr", "Zr", "Zr", "Si", "Si", "Zr", "Si", "Zr", "Zr", "Si", "Si", "Si", "Zr", "Zr", "Zr", "Zr", "Zr", "Zr", "Zr", "Zr", "Si", "Si", "Si", "Zr", "Zr", "Si", "Si", "Si", "Zr", "Zr", "Zr", "Zr", "Zr", "Zr", "Zr", "Zr", "Si", "Si", "Si", "Zr", "Zr", "Si", "Si", "Si", "Zr"], "cartesian_positions_angstrom": [[1.012, 5.575, -17.512], [-6.803, 6.544, -17.531], [-3.228, 7.721, -17.522], [-4.414, 11.197, -17.51], [-1.238, 2.887, -17.479], [-1.022, 10.403, -17.48], [-4.098, 4.398, -16.506], [-6.803, 3.75, -16.154], [-1.531, 5.499, -16.132], [1.302, 10.468, -15.874], [-0.341, 8.076, -15.835], [-0.369, 0.608, -15.836], [-5.588, 8.844, -15.802], [2.438, 7.197, -15.778], [0.727, 3.394, -15.637], [-2.894, 9.611, -15.644], [-6.506, 6.006, -14.393], [-3.058, 7.075, -14.379], [-0.882, 10.95, -14.245], [-1.712, 3.155, -14.223], [0.846, 5.709, -14.107], [-4.338, 11.341, -14.066], [1.874, 8.879, -13.648], [-4.206, 4.569, -13.364], [0.115, 0.653, -12.904], [-5.347, 8.517, -12.893], [-0.818, 8.262, -12.862], [-0.583, 4.499, -11.939], [-2.402, 11.174, -11.535], [2.279, 6.869, -11.309], [-2.509, 2.004, -11.282], [-6.923, 6.763, -10.992], [-2.108, 6.534, -10.602], [-0.176, 11.199, -9.428], [-4.455, 11.144, -9.416], [-4.547, 6.665, -9.308], [-0.177, 2.161, -9.234], [0.232, 6.781, -9.128], [-4.48, 4.397, -7.843], [-4.464, 8.972, -7.86], [0.006, -0.081, -7.847], [0.006, 4.444, -7.816], [-0.001, 9.06, -7.825], [-6.702, 4.468, -6.376], [2.234, 4.468, -6.376], [2.234, 8.936, -6.376], [-2.234, 4.468, -6.376], [-2.234, 8.936, -6.376], [-2.234, 11.169, -4.653], [-6.702, 6.702, -4.653], [2.234, 6.702, -4.653], [-2.234, 2.234, -4.653], [-2.234, 6.702, -4.653], [0.0, 11.169, -2.929], [-4.468, 6.702, -2.929], [-4.468, 11.169, -2.929], [0.0, 2.234, -2.929], [0.0, 6.702, -2.929], [-4.468, 4.468, -1.464], [-4.468, 8.936, -1.464], [0.0, 0.0, -1.464], [0.0, 4.468, -1.464], [0.0, 8.936, -1.464], [-6.702, 4.468, 0.0], [2.234, 4.468, 0.0], [2.234, 8.936, 0.0], [-2.234, 4.468, 0.0], [-2.234, 8.936, 0.0], [-2.234, 11.169, 1.724], [-6.702, 6.702, 1.724], [2.234, 6.702, 1.724], [-2.234, 2.234, 1.724], [-2.234, 6.702, 1.724], [0.0, 11.169, 3.447], [-4.468, 6.702, 3.447], [-4.468, 11.169, 3.447], [0.0, 2.234, 3.447], [0.0, 6.702, 3.447], [-4.468, 4.468, 4.912], [-4.468, 8.936, 4.912], [0.0, 0.0, 4.912], [0.0, 4.468, 4.912], [0.0, 8.936, 4.912], [-6.702, 4.468, 6.376], [2.234, 4.468, 6.376], [2.234, 8.936, 6.376], [-2.234, 4.468, 6.376], [-2.234, 8.936, 6.376], [-2.394, 11.173, 8.034], [-6.638, 6.718, 8.074], [2.108, 6.715, 8.12], [-2.061, 2.214, 8.094], [-2.227, 6.737, 8.193], [-4.539, 2.252, 9.587], [0.149, 1.863, 9.793], [-4.535, 10.93, 9.774], [0.018, 6.781, 10.031], [-4.525, 6.913, 9.996], [-0.186, 4.279, 10.395], [-4.443, 4.506, 10.923], [-4.512, 8.902, 12.041], [-0.488, 10.133, 11.985], [-2.185, 3.725, 12.127], [-4.114, 11.431, 12.278], [-6.288, 3.981, 12.956], [2.817, 8.767, 13.008], [-2.388, 7.132, 13.121], [1.646, 3.504, 13.498], [0.194, 8.05, 13.832], [-2.604, 9.965, 14.254], [-3.071, 2.287, 14.416], [2.977, 5.981, 14.427], [-0.794, 4.807, 14.484], [-4.872, 6.713, 14.586], [-8.368, 5.462, 14.58], [-3.235, 4.666, 15.817], [-3.982, 11.818, 15.829], [-5.77, 3.633, 15.868], [-0.378, 9.754, 15.955], [2.391, 8.84, 16.035], [-2.046, 7.412, 16.058], [0.747, 6.456, 16.053], [-4.546, 8.762, 16.35], [-0.902, 2.514, 16.363], [1.665, 3.643, 16.692], [3.08, 6.556, 17.669], [-1.223, 5.131, 17.671], [-8.115, 4.769, 17.707], [-2.46, 10.239, 17.698], [-4.594, 5.96, 17.716], [-3.468, 2.456, 17.707], [0.186, 8.07, 18.401], [-2.463, 7.468, 18.84], [2.672, 9.18, 18.826], [1.17, 5.121, 19.183], [-5.013, 8.819, 19.224], [-0.567, 2.855, 19.225], [-6.749, 6.537, 19.369], [-3.066, 4.262, 19.721], [-3.858, 11.437, 19.72], [-5.791, 3.669, 19.982], [-0.945, 5.836, 20.826], [2.435, 6.96, 20.83], [-4.291, 6.618, 20.859], [0.175, 0.658, 20.854], [1.298, 10.37, 20.88], [-2.075, 9.247, 20.882], [1.676, 3.611, 21.742], [-1.058, 3.015, 21.991], [-4.712, 9.24, 21.989], [-6.307, 5.213, 22.346], [-3.549, 4.425, 22.498], [-3.568, 11.864, 22.49], [-0.822, 11.105, 22.516], [2.811, 8.742, 22.873], [-2.308, 7.032, 22.876], [0.179, 8.106, 23.325]]}, "structure_relaxed_in_r2scan": {"lattice_angstrom": [[4.468, 8.936, 0.0], [-8.936, 4.468, 0.0], [-1.679, -0.732, 41.52]], "species": ["Zr", "Zr", "Zr", "Zr", "Zr", "Zr", "Zr", "Si", "Si", "Si", "Zr", "Zr", "Zr", "Si", "Si", "Si", "Zr", "Zr", "Zr", "Zr", "Zr", "Zr", "Zr", "Te", "Te", "Te", "Te", "Te", "Cd", "Cd", "Cd", "Cd", "Cd", "Te", "Te", "Te", "Te", "Te", "Zn", "Zn", "Zn", "Zn", "Zn", "Te", "Te", "Te", "Te", "Te", "Cd", "Cd", "Cd", "Cd", "Cd", "Te", "Te", "Te", "Te", "Te", "Zn", "Zn", "Zn", "Zn", "Zn", "Te", "Te", "Te", "Te", "Te", "Cd", "Cd", "Cd", "Cd", "Cd", "Te", "Te", "Te", "Te", "Te", "Zn", "Zn", "Zn", "Zn", "Zn", "Te", "Te", "Te", "Te", "Te", "Cd", "Cd", "Cd", "Cd", "Cd", "Te", "Te", "Te", "Te", "Te", "Zn", "Zn", "Zn", "Zn", "Te", "Zn", "Te", "Te", "Te", "Te", "Zr", "Zr", "Zr", "Zr", "Zr", "Zr", "Zr", "Si", "Si", "Zr", "Si", "Zr", "Zr", "Si", "Si", "Si", "Zr", "Zr", "Zr", "Zr", "Zr", "Zr", "Zr", "Zr", "Si", "Si", "Si", "Zr", "Zr", "Si", "Si", "Si", "Zr", "Zr", "Zr", "Zr", "Zr", "Zr", "Zr", "Zr", "Si", "Si", "Si", "Zr", "Zr", "Si", "Si", "Si", "Zr"], "cartesian_positions_angstrom": [[0.991, 5.571, -17.523], [-6.8, 6.529, -17.516], [-3.236, 7.704, -17.515], [-4.431, 11.206, -17.528], [-1.24, 2.887, -17.485], [-1.035, 10.392, -17.487], [-4.115, 4.409, -16.526], [-6.821, 3.725, -16.124], [-1.533, 5.472, -16.125], [1.292, 10.472, -15.891], [-0.342, 8.068, -15.854], [-0.396, 0.618, -15.848], [-5.604, 8.882, -15.815], [2.423, 7.183, -15.803], [0.718, 3.406, -15.633], [-2.906, 9.615, -15.644], [-6.558, 6.016, -14.39], [-3.059, 7.09, -14.391], [-0.88, 10.961, -14.237], [-1.716, 3.166, -14.227], [0.81, 5.724, -14.092], [-4.34, 11.334, -14.073], [1.864, 8.894, -13.683], [-4.227, 4.609, -13.38], [0.091, 0.61, -12.899], [-5.344, 8.524, -12.899], [-0.832, 8.257, -12.885], [-0.616, 4.49, -11.941], [-2.394, 11.163, -11.522], [2.266, 6.82, -11.347], [-2.562, 2.086, -11.35], [-6.893, 6.745, -11.011], [-2.113, 6.516, -10.58], [-0.172, 11.202, -9.427], [-4.465, 11.145, -9.434], [-4.547, 6.668, -9.299], [-0.156, 2.155, -9.241], [0.243, 6.791, -9.124], [-4.475, 4.401, -7.838], [-4.468, 8.981, -7.862], [0.007, -0.08, -7.849], [0.011, 4.436, -7.828], [0.004, 9.066, -7.819], [-6.702, 4.468, -6.376], [2.234, 4.468, -6.376], [2.234, 8.936, -6.376], [-2.234, 4.468, -6.376], [-2.234, 8.936, -6.376], [-2.234, 11.169, -4.653], [-6.702, 6.702, -4.653], [2.234, 6.702, -4.653], [-2.234, 2.234, -4.653], [-2.234, 6.702, -4.653], [0.0, 11.169, -2.929], [-4.468, 6.702, -2.929], [-4.468, 11.169, -2.929], [0.0, 2.234, -2.929], [0.0, 6.702, -2.929], [-4.468, 4.468, -1.464], [-4.468, 8.936, -1.464], [0.0, 0.0, -1.464], [0.0, 4.468, -1.464], [0.0, 8.936, -1.464], [-6.702, 4.468, 0.0], [2.234, 4.468, 0.0], [2.234, 8.936, 0.0], [-2.234, 4.468, 0.0], [-2.234, 8.936, 0.0], [-2.234, 11.169, 1.724], [-6.702, 6.702, 1.724], [2.234, 6.702, 1.724], [-2.234, 2.234, 1.724], [-2.234, 6.702, 1.724], [0.0, 11.169, 3.447], [-4.468, 6.702, 3.447], [-4.468, 11.169, 3.447], [0.0, 2.234, 3.447], [0.0, 6.702, 3.447], [-4.468, 4.468, 4.912], [-4.468, 8.936, 4.912], [0.0, 0.0, 4.912], [0.0, 4.468, 4.912], [0.0, 8.936, 4.912], [-6.702, 4.468, 6.376], [2.234, 4.468, 6.376], [2.234, 8.936, 6.376], [-2.234, 4.468, 6.376], [-2.234, 8.936, 6.376], [-2.393, 11.173, 8.046], [-6.654, 6.719, 8.069], [2.099, 6.715, 8.117], [-2.069, 2.216, 8.094], [-2.212, 6.733, 8.187], [-4.542, 2.225, 9.614], [0.138, 1.866, 9.785], [-4.546, 10.957, 9.777], [0.013, 6.776, 10.03], [-4.515, 6.915, 9.961], [-0.21, 4.279, 10.412], [-4.448, 4.51, 10.91], [-4.355, 8.953, 11.938], [-0.486, 10.194, 12.05], [-2.203, 3.736, 12.15], [-4.089, 11.442, 12.296], [-6.295, 3.962, 12.976], [2.801, 8.731, 12.983], [-2.411, 7.124, 13.112], [1.692, 3.488, 13.508], [0.187, 8.022, 13.833], [-2.602, 9.955, 14.265], [-3.058, 2.234, 14.429], [2.957, 5.994, 14.429], [-0.778, 4.764, 14.488], [-4.848, 6.695, 14.639], [-8.41, 5.465, 14.554], [-3.224, 4.656, 15.814], [-3.98, 11.811, 15.814], [-5.765, 3.596, 15.892], [-0.377, 9.748, 16.003], [2.391, 8.838, 16.037], [-2.05, 7.389, 16.059], [0.73, 6.479, 16.068], [-4.532, 8.801, 16.34], [-0.897, 2.528, 16.364], [1.691, 3.604, 16.718], [3.078, 6.563, 17.667], [-1.211, 5.122, 17.681], [-8.127, 4.782, 17.699], [-2.45, 10.227, 17.719], [-4.592, 5.953, 17.725], [-3.445, 2.43, 17.721], [0.192, 8.057, 18.429], [-2.457, 7.481, 18.841], [2.664, 9.177, 18.841], [1.169, 5.142, 19.193], [-5.008, 8.824, 19.223], [-0.56, 2.86, 19.232], [-6.751, 6.546, 19.316], [-3.077, 4.256, 19.721], [-3.847, 11.45, 19.721], [-5.804, 3.698, 19.971], [-0.95, 5.84, 20.825], [2.447, 6.967, 20.828], [-4.3, 6.615, 20.861], [0.182, 0.67, 20.857], [1.302, 10.389, 20.883], [-2.09, 9.255, 20.886], [1.68, 3.611, 21.756], [-1.047, 3.021, 21.998], [-4.723, 9.239, 21.993], [-6.308, 5.217, 22.396], [-3.555, 4.431, 22.499], [-3.57, 11.874, 22.496], [-0.819, 11.085, 22.518], [2.802, 8.744, 22.878], [-2.307, 7.038, 22.872], [0.162, 8.146, 23.301]]}}], "notes_on_the_results": {"notes": ["in cell 1 the two interfaces together are rich in the semiconductor's anions, as the search could choose among a face's endings and add atoms; a real contact with fewer to draw on could have another barrier", "the search could add or remove atoms at the chemical potentials given, as if from a reservoir, and the interface energy includes what that gained; had the two crystals been their only source, with pure elements left over or the alloy's proportions shifted, the same cells would give 1.02 J/m², or less if those elements reacted in turn", "along (001) this ordered alloy is a stack of pure planes, and the search tried only three of each face's four endings, so which parent compound's layer meets the contact, and a surplus of up to a plane, may come from that limit or from only a slight preference"]}, "run_times": ["structure search with the learned potential PET-MAD (157 atoms): 768 s on 16 vCPUs (AMD EPYC).", "r²SCAN relaxation in our DFT code (157 atoms): 259 s on 16 vCPUs (AMD EPYC).", "r²SCAN single point in our DFT code (157 atoms): 982 s on 60 vCPUs (AMD EPYC)."]}